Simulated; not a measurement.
{"formula": "ZnFeO(PO4)", "space_group": "Cc", "property": "orbital make-up of the electronic states", "method": {"name": "r²SCAN+U (U = 2.5 eV on Fe), with Löwdin's projections of the states", "program": "our DFT code", "known_error": "In our tests on eleven compounds of Cr to Ni, VASP's U, which acts on other orbitals than our DFT code's, gave the d states 1 to 9 points more of the valence edge, in one made the lowest empty state another band's, and moved the d states' centre up by up to 0.4 eV and the anion's p down by up to 0.6 in the five where those were compared, while another choice of orbitals often changes a share by 10 to 60% of itself."}, "notes": ["Our DFT code projects the states on free atoms' orbitals, made orthogonal by Löwdin's method, and our own script averages over energy, so counts and shares are approximate.", "A shell's centre is the mean energy of the middle 80% of its filled states, over all its element's atoms, and its marks are the means around their 10% and 90% points. Its count includes its share of the bonds, so a formally empty shell has one too.", "What a shell has below the lowest energy that is counted, as in the 2s bands of N, O and F, is left out, so its count can be short.", "In our tests against measurement (in arXiv:1505.05245 and arXiv:2007.11150), r²SCAN put the d states of Zn and Cd 1.6 to 3.2 eV too high.", "Energies are from the valence-band top, and states are counted down to −12 eV, or −17 for Zn 3d. A shell may have gaps between its marks, so its centre is a mean and needn't be a level. Weight in a distant band can pull a mark far out, and the centre too.", "The U lowers the filled states of the shell that it acts on and raises the empty ones, so these figures depend on its size.", "The shares of the highest filled and the lowest empty state are means over any states that are degenerate with them. Those within 0.3 eV can differ, since a flatter band nearby can outweigh that state.", "The rest of the states lies in shells that aren't named, such as most elements' outer s, or in no orbital, as between the atoms. Most metals' empty p shells aren't projected on, so their neighbours' counts and shares take in part of that weight.", "The remaining notes are on the crystal's structure and ground state.", "In our tests on oxides, the gap in r²SCAN with a U missed measured ones by 0.5 eV on average, and was about as often too wide as too narrow.", "r²SCAN+U can choose the wrong magnetic order, or give one to a crystal that really has none."], "structure": {"cell": {"a": 7.364, "b": 8.032, "c": 7.07, "beta": 117.69}, "sites": [["Zn", "4a", 0, 0.188, 0], ["Fe", "4a", 0.002, 0.495, 0.2713], ["P", "4a", 0.0026, 0.1402, 0.5211], ["O", "4a", 0.0026, 0.4178, 0.0199], ["O", "4a", 0.0228, 0.2494, 0.355], ["O", "4a", 0.1828, 0.0135, 0.6231], ["O", "4a", 0.3208, 0.4847, 0.9152], ["O", "4a", 0.4831, 0.2532, 0.1912]], "relaxed_in": "r²SCAN+U (U = 2.5 eV on Fe)", "starting_structure": "a calculated one from the Alexandria database"}, "values": {"filled_shells": {"Zn 3d": {"electrons_per_atom": 9.9, "centre_eV": -4.9, "lower_mark_eV": -6.0, "upper_mark_eV": -2.9}, "Fe 3d": {"electrons_per_atom": 5.6, "centre_eV": -5.78, "lower_mark_eV": -7.5, "upper_mark_eV": -1.8}, "P 3p": {"electrons_per_atom": 1.0, "centre_eV": -5.8, "lower_mark_eV": -7.3, "upper_mark_eV": -3.1}, "O 2p": {"electrons_per_atom": 5.2, "centre_eV": -3.46, "lower_mark_eV": -7.1, "upper_mark_eV": -0.9}}, "shares_within_0.3_eV_of_the_valence_band_top_percent": {"O 2p": 72, "Fe 3d": 19, "Zn 3d": 3, "the rest": 5}, "shares_within_0.3_eV_of_the_conduction_band_bottom_percent": {"Fe 3d": 91, "O 2p": 6, "the rest": 2}, "shares_of_the_highest_filled_state_percent": {"O 2p": 73, "Fe 3d": 19, "Zn 3d": 3, "the rest": 5}, "shares_of_the_lowest_empty_state_percent": {"Fe 3d": 94, "O 2p": 3, "P 3p": 1, "the rest": 1}}, "ground_state": {"method": "r²SCAN+U", "program": "our DFT code", "energy_above_hull_meV_per_atom": 38, "magnetic_order": "antiferromagnetic"}, "run_times": {"this_property": ["Our DFT code, r²SCAN+U single point with density of states (32 atoms, 48 k-points, 567-point k-mesh for the density of states, spin-polarised): 3.2 min on 16 vCPUs (AMD EPYC)."]}}